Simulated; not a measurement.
{"formula": "YPaGe2O8", "space_group": "I-4m2", "property": "band gap under pressure", "method": {"name": "r²SCAN, from cells of slightly less and more volume with the shape and atoms relaxed, at 0 K", "program": "dft", "known_error": "In our tests of r²SCAN on nine mostly stiff crystals without moments, the gap's dE/d ln V was on average 1.0 eV from the measured one and its dE/dP 7 meV per GPa, though a soft crystal's error per GPa can be many times that."}, "notes": ["The slopes leave out spin–orbit coupling, which can change them.", "The remaining notes are on the crystal's structure and ground state.", "Few compounds of Pa have been made, so a missing competing phase is likelier than usual.", "Where empty 5f levels set the gap, that in r²SCAN can be far narrower than a hybrid functional's, and we haven't tested it against measurement.", "With spin–orbit coupling a gap in r²SCAN is usually too narrow, so it needn't be nearer the real one than the gap without."], "caution": "Some of these results are doubtful; see the notes after them.", "structure": {"cell": {"a": 7.022, "c": 6.416}, "sites": [["Y", "2a", 0, 0, 0], ["Pa", "2c", 0, 0.5, 0.25], ["Ge", "2b", 0, 0, 0.5], ["Ge", "2d", 0, 0.5, 0.75], ["O", "8i", 0.1881, 0, 0.6792], ["O", "8i", 0.3183, 0, 0.0632]], "relaxed_in": "r²SCAN", "starting_structure": "a calculated one from the Alexandria database"}, "values": {"gap_slope_with_pressure_meV_per_GPa": null, "gap_slope_with_log_volume_eV": null, "least_direct_gap_slope_with_log_volume_eV": -4.69, "hydrostatic_bulk_modulus_GPa": 175}, "ground_state": {"method": "r²SCAN", "program": "dft", "energy_above_hull_meV_per_atom": 23, "band_gap_eV": 3.58, "band_gap_with_spin_orbit_eV": 3.25, "magnetic_order": "none"}, "notes_on_the_results": {"notes": ["With 2% less and more volume (steps of 0.02 in ln V), and the shape and atoms relaxed, the pressure changes by +3.68 and −3.33 GPa, which is a bulk modulus of 175 GPa. Each 1% of volume changes a by 0.40% and c by 0.21%.", "The r²SCAN gap changes by +77 meV when squeezed and by −106 meV when stretched. Those make no single slope, as the top of the valence bands moves to another k-point when squeezed. The squeezed side alone gives a dE/d ln V of −3.83 eV and the stretched side −5.31, and neither counts as a result.", "The least direct gap changes by +94 meV when squeezed and by −94 meV when stretched, so its dE/d ln V is −4.69 eV and its dE/dP is 26.8 meV per GPa."]}, "run_times": {"this_property": ["r²SCAN relaxation in a fixed cell, 5 runs (12 atoms, 256 k-points): from 6 s (1 step) to 23 s (3 steps) on 16 vCPUs, summing to 80 s.", "r²SCAN single point with band energies, 3 runs (12 atoms, 4×4×4 k-mesh): from 14 s (bands at 38 k-points) to 15 s (bands at 39 k-points) on 4 vCPUs (Intel Xeon), summing to 43 s.", "Together these used 24 vCPU-minutes."]}}